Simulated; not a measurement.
{"formula": "LiSrGe2", "space_group": "Pnma", "property": "relaxed structure and formation energy", "method": {"name": "r²SCAN", "program": "dft", "known_error": "On alloys and other crystals with few anions or none in our tests, it missed measured formation enthalpies by 0.05 eV per atom and volumes by 1.5% on average. Its competing phases and elements may have used one too. Put on one zero, their energies agreed within 0.13 meV per atom in nine of ten, but about one magnetic run in fifty ended in another state."}, "notes": ["A learned potential took the relaxation's first steps, and DFT finished it. No distortion of lower symmetry was looked for, except any that an order of spins or orbitals brings, so the crystal may be unstable against one.", "The hull is built from a list of measured and predicted phases of these elements, in the same method. Most of those were relaxed by a learned potential and then loosely by DFT, which in a few left the potential's cell as it was.", "The states at the Fermi level are averaged over about 0.1 eV.", "A label such as Ge1 counts that element's sites, in the structure's order.", "Our list of phases has no other structure of this formula, so none was compared."], "values": {"formation_energy_eV_per_atom": -0.608, "energy_above_hull_meV_per_atom": 0, "cohesive_energy_eV_per_atom": 3.39, "band_gap_eV": 0.0, "states_at_fermi_level_per_eV_per_atom": 0.25, "unenhanced_sommerfeld_coefficient_mJ_per_K2_per_mol_of_atoms": 0.59, "density_g_per_cm3": 4.3, "volume_Å3_per_atom": 23.15, "magnetic_order": "none", "dimensions_of_bonding": 3, "is_polar": false, "nearest_neighbours_Å": {"Ge–Ge": 2.47, "Li–Ge": 2.64, "Sr–Ge": 3.24}, "neighbours": {"Li": "5 Ge (1 at 2.64 and 4 at 2.77 Å), 2 Li at 3.18 Å and 5 Sr at 3.42 to 3.80 Å", "Sr": "9 Ge at 3.24 to 3.53 Å and 5 Li at 3.42 to 3.80 Å", "Ge1": "2 Ge at 2.47 and 2.50 Å, 3 Li (1 at 2.64 and 2 at 2.77 Å) and 4 Sr (2 at 3.24 and 2 at 3.41 Å)", "Ge2": "2 Ge at 2.47 and 2.50 Å (112° apart), 2 Li at 2.77 Å and 5 Sr (2 at 3.25, 1 at 3.37 and 2 at 3.53 Å)"}, "lowest_mixture_of_other_formulas": [{"formula": "LiSr2Ge3", "space_group": "Fmmm", "share_of_atoms": 0.75, "formation_energy_eV_per_atom": -0.647, "structure_is_from": "the Materials Project"}, {"formula": "LiGe", "space_group": "I4_1/a", "share_of_atoms": 0.25, "formation_energy_eV_per_atom": -0.302, "structure_is_from": "the Materials Project"}], "energy_above_that_mixture_meV_per_atom": -47}, "structure": {"cell": {"a": 7.159, "b": 4.471, "c": 11.57}, "sites": [["Li", "4c", 0.1237, 0.25, 0.0607], ["Sr", "4c", 0.1368, 0.25, 0.356], ["Ge", "4c", 0.0362, 0.25, 0.8386], ["Ge", "4c", 0.1926, 0.25, 0.6453]], "relaxed_in": "r²SCAN", "before_relaxation": {"source": "a calculated one from the Materials Project", "space_group": "Pnma", "cell": {"a": 7.17, "b": 4.461, "c": 11.558}, "sites": [["Li", "4c", 0.1241, 0.25, 0.0597], ["Sr", "4c", 0.1374, 0.25, 0.3557], ["Ge", "4c", 0.0353, 0.25, 0.8384], ["Ge", "4c", 0.1923, 0.25, 0.6445]]}}, "notes_on_the_results": {"notes": ["The formation energy is relative to bcc Li, fcc Sr (ferromagnetic in r²SCAN, unlike the real metal; the moments lower it by about 8 meV per atom) and diamond Ge.", "The relaxed crystal is itself among the listed phases, one from the Materials Project, and the Materials Project or the COD lists a sample in its space group.", "No moments survive from a start with parallel spins."]}, "run_times": {"relaxation_and_ground_state": ["The learned potential PET-MAD, first guess at the structure, which DFT may not use (16 atoms): 11 s on 4 vCPUs (Intel Xeon).", "r²SCAN single point, 2 runs (16 atoms): 24 s (108 k-points, light settings) and 34 s (30 k-points, spin-polarised) on 4 vCPUs (AMD EPYC).", "r²SCAN single point, 2 runs (16 atoms): 11 s (240 k-points) and 15 s (108 k-points, spin-polarised, light settings) on 16 vCPUs (AMD EPYC).", "r²SCAN relaxation (16 atoms, 120 k-points, 5 steps): 14 s on 16 vCPUs (AMD EPYC).", "r²SCAN single point with band energies (16 atoms, 120 k-points, bands at 130 k-points): 22 s on 16 vCPUs (AMD EPYC).", "Together these used 21 vCPU-minutes."]}}